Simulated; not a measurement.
{"formula": "LiMgVO4", "space_group": "Cmcm", "property": "effective masses", "method": {"name": "r²SCAN without spin–orbit coupling or phonons, as the bare bands' conductivity masses, averaged over each edge's carriers at 300 K", "program": "The DFT code and BoltzTraP2 26.3.1"}, "notes": ["A carrier's mass is the harmonic mean over directions.", "The distance to the next band is the least at one k-point, among the states within 0.1 eV of the edge.", "Coordinates of k are in the reciprocal axes of the conventional cell.", "The remaining notes are on the crystal's structure and ground state.", "In a chromate or an alkali metal's vanadate, the gap in r²SCAN can be too wide, as four were by 15 to 23% in our tests."], "caution": "Some of these results are doubtful; see the notes after them.", "structure": {"cell": {"a": 5.624, "b": 8.571, "c": 6.216}, "sites": [["Li", "4c", 0, 0.3376, 0.25], ["Mg", "4a", 0, 0, 0], ["V", "4c", 0, 0.6455, 0.25], ["O", "8f", 0, 0.241, 0.5298], ["O", "8g", 0.2448, 0.5199, 0.25]], "relaxed_in": "r²SCAN", "starting_structure": "a measured one from the Crystallography Open Database"}, "values": {"electron_mass_mₑ": 5.1, "electron_masses_by_direction_mₑ": {"along a": 3.1, "along b": 6.8, "along c": 8.3}, "electron_density_of_states_mass_mₑ": 5.1, "effective_density_of_conduction_states_at_300_K_per_cm3": 2.9e+20, "conduction_bottom_at": "Γ", "distance_to_the_next_conduction_band_eV": 0.03, "hole_mass_mₑ": 1.8, "hole_masses_by_direction_mₑ": {"along a": 0.86, "along b": 3.9, "along c": 4.0}, "hole_density_of_states_mass_mₑ": 2.2, "effective_density_of_valence_states_at_300_K_per_cm3": 8.3e+19, "valence_top_at": "zone-boundary point k = (0, 1, 0)", "distance_to_the_next_valence_band_eV": 0.06}, "ground_state": {"method": "r²SCAN", "program": "dft", "energy_above_hull_meV_per_atom": 0, "magnetic_order": "none"}, "notes_on_the_results": {"on_the_method": {"known_error": "We have no test on bands as narrow as its electrons', whose masses depend strongly on the functional, and whose real carriers often hop as small polarons, while in our tests the holes' masses of nine semiconductors were 13% off HSE06's."}}, "run_times": {"this_property": ["r²SCAN single point with band energies (14 atoms, 60 k-points, bands at 69 k-points): 11 s on 4 vCPUs (AMD EPYC).", "r²SCAN single point with band energies, 4 runs (14 atoms, 60 k-points): from 9 s (bands at 249 k-points) to 13 s (bands at 320 k-points) on 16 vCPUs (AMD EPYC), summing to 45 s.", "BoltzTraP2, band interpolation and Boltzmann transport (14 atoms, 7 bands, 571 irreducible k-points): 9 s on 4 vCPUs (AMD EPYC).", "Together these used 13 vCPU-minutes."]}}